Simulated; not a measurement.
{"formula": "AuRhF6", "space_group": "C2/m", "property": "band gap", "method": {"name": "HSE06, without phonons or spin–orbit coupling, but for the values that name the coupling", "program": "dft", "known_error": "In our tests on 13 compounds of Ru, Rh or Os without moments, to which it gave under 2.3 eV, HSE06's gap was always wider than the measured one, by 0.35 eV on average."}, "notes": ["HSE06's band edges were sought on its k-mesh, at points where the ground state's bands lie at or near their edges, and where its own levels pointed to a narrower gap. So a place that symmetry doesn't fix is usually taken from those bands, and is only rough.", "The change that spin–orbit coupling makes to the gap is from HSE06 made self-consistent with it.", "Coordinates of k are in the reciprocal axes of the conventional cell."], "values": {"band_gap_eV": 0.92, "gap_type": "indirect, but nearly direct", "valence_top_at": "zone-boundary point k = (0.5, 0.5, 0)", "conduction_bottom_at": "near k = (0.22, 0, 0.31)", "least_direct_gap_eV": 0.94, "least_direct_gap_at": "near k = (0.22, 0, 0.31)", "band_gap_with_spin_orbit_eV": 0.96, "least_direct_gap_with_spin_orbit_eV": 0.97}, "structure": {"cell": {"a": 5.124, "b": 7.835, "c": 5.096, "beta": 95.86}, "sites": [["Au", "2a", 0, 0, 0], ["Rh", "2d", 0, 0.5, 0.5], ["F", "4i", 0.178, 0, 0.6744], ["F", "8j", 0.1743, 0.3416, 0.7465]], "relaxed_in": "r²SCAN+rVV10", "starting_structure": "a calculated one from the Alexandria database"}, "ground_state": {"method": "r²SCAN+rVV10", "program": "dft", "energy_above_hull_meV_per_atom": 102, "band_gap_eV": 0.18, "band_gap_with_spin_orbit_eV": 0.18, "magnetic_order": "none"}, "notes_on_the_results": {"notes": ["The coupling changes the ground state's gap by at most a third, and on average narrows its direct gaps by under a third of the least one, so the bands are taken not to be inverted by it."]}, "run_times": {"this_property": ["HSE06 single point with band energies, 2 runs (8 atoms, 180 k-points): 16 s (bands at 9 k-points) and 18 s (bands at 6 k-points) on 16 vCPUs (AMD EPYC).", "HSE06 single point (8 atoms, 180 k-points): 12 s on 16 vCPUs (AMD EPYC).", "HSE06+SOC single point with band energies, 2 runs (8 atoms, 180 k-points): 2.2 min (bands at 4 k-points) and 2.5 min (bands at 9 k-points) on 16 vCPUs (AMD EPYC).", "Together these used 87 vCPU-minutes."]}}